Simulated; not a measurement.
{"formula": "Ni2FeGa", "space_group": "Fm-3m", "property": "surface energy and work function", "of": {"face": "(1 1 1)", "termination": "half a plane of Ga, with Ni at 0.82 Å beneath it as cut"}, "method": {"name": "r²SCAN on a slab", "program": "dft", "known_error": "In our r²SCAN tests on four faces of Fe and Ni, work functions were 0.25 to 1.0 eV too low, and Fe's mean surface energy matched measurement; other magnets' are untested."}, "notes": ["The slab was started in the crystal's magnetic order, and no other was tried at the face.", "The surface stress is rough: in our test on one face of a metal, it went from 0.8 to 1.9 N/m with the mesh and the thickness.", "The moments are sizes, for each element's outermost atoms, however deep those lie. Each is within a sphere whose radius is about 0.4 of its atom's shortest bond, so a change in that bond at the face changes the value by that alone.", "The cut leaves half of one plane on each side, and a face that ends in a whole plane can have very different values.", "The cut breaks 28.4 Ni–Ga (2.47 Å), 21.3 Fe–Ga (2.85 Å), 21.3 Ni–Ni (2.85 Å) and 14.2 Ni–Fe (2.47 Å) bonds per nm², for the two new faces together.", "The slab is bare and stoichiometric. A learned potential (PET-OMat) chose its cut and starting positions, from which r²SCAN relaxed it, with its middle held. A reconstruction may have been missed, and no other thickness was tried.", "The remaining notes are on the crystal's structure and ground state.", "r²SCAN puts the magnetic metals Cr, Fe and Co too low in energy beside many of their compounds, so one that has been made can seem unstable, most of all where that element is among its competing phases.", "r²SCAN can give a metal moments that are too large, or that the real one lacks, and can choose the wrong order."], "structure": {"cell": {"a": 5.708}, "sites": [["Ni", "8c", 0.25, 0.25, 0.25], ["Fe", "4a", 0, 0, 0], ["Ga", "4b", 0.5, 0.5, 0.5]], "relaxed_in": "r²SCAN", "starting_structure": "a calculated one from the Open Quantum Materials Database", "slab": {"atoms": 32, "thickness_A": 13.2, "surface_cell": {"a": 4.04, "b": 6.99, "gamma": 90.0}}}, "values": {"surface_energy_J_per_m2": 2.03, "work_function_eV": 4.78, "tensile_surface_stress_averaged_over_directions_N_per_m": 2.3, "outer_atoms_move_out_from_slab_middle_A": {"Ga": -0.15}, "moment_within_spheres_of_topmost_atoms_μB": {"Ni": 0.54, "Fe": 3.11}, "their_moment_within_spheres_in_the_crystal_μB": {"Ni": 0.39, "Fe": 3.09}}, "ground_state": {"method": "r²SCAN", "program": "dft", "energy_above_hull_meV_per_atom": 29, "magnetic_order": "ferromagnetic"}, "notes_on_the_results": {"notes": ["Another cut of this face gives 2.1 J/m², as the mean of its two sides."]}, "run_times": {"this_property": ["The learned potential PET-OMat, first guess at the structure, which DFT may not use (4 atoms): 9 s on 4 vCPUs (AMD EPYC).", "The learned potential PET-OMat, screening and relaxations of candidate slabs, 3 runs (at most 96 atoms): from 33 s (1 face) to 2.1 min (7 faces) on 16 vCPUs (AMD EPYC), summing to 3.2 min.", "r²SCAN relaxation in a fixed cell, 5 runs (spin-polarised, cell with vacuum): from 26 s (16 atoms, 81 k-points, 4 steps) to 1.7 min (32 atoms, 49 k-points, 5 steps) on 16 vCPUs (AMD EPYC), summing to 4.8 min.", "r²SCAN single point, 7 runs (spin-polarised): from 31 s (16 atoms, 196 k-points, cell with vacuum) to 2.3 min (32 atoms, 112 k-points, cell with vacuum) on 16 vCPUs (AMD EPYC), summing to 8.4 min.", "r²SCAN single point, 3 runs (4 atoms, spin-polarised): from 58 s (3,920 k-points) to 2.3 min (4,620 k-points) on 4 vCPUs (AMD EPYC), summing to 4.4 min.", "Together these used 4.7 vCPU-hours.", "These runs were for 5 cuts of its faces together."]}}